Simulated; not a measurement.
{"material": "amorphous SiO₂/largely crystalline HfO₂ with an oxide layer of 75% Ca and 25% Na", "family": "dipole layers between amorphous silica and largely crystalline hafnia", "design": {"dopant": "Ca", "codopant": "Na", "share": 25}, "added_cations_1e14_per_cm2": {"Ca": 5.44, "Na": 1.81}, "method": "Learned potentials made this structure. NEP89 quenched the two films, and PET-MAD relaxed them, and then, with every mass set to 25 u, melted the middle of the stack at 5000 K, held it at 3200 K for 4.5 ps, cooled it to 1400 K in 9 ps and then to 100 K, and relaxed it. r²SCAN at 500 eV (PAW, Γ point, dipole correction) then relaxed it for up to 12 steps, towards 0.12 eV/Å. Atoms tagged 0 stayed where the potentials put them, and those tagged 2 moved as one body. The undoped stacks' and crystalline oxides' values were calculated beforehand in the DFT code, with the same PAW files. A threshold shift is the vacuum step of a blank, which is the same stack with a layer of HfO₂, less this stack's.", "check_against_measurements": "This method missed its check: for six elements, differences between mean shifts were 0.32 V off, where 0.25 was allowed and predicting no change gives 0.44. That supports a large change's direction, and not its size. The other quantities are unchecked. No measured shift was compared for Ca. No measured shift was compared for Na.", "limits": "There is no silicon channel, gate metal or fixed charge, and the layer was put at the interface by hand. The potentials have no explicit long-range electrostatics. PET-MAD's energies favour large dipoles more than r²SCAN's do, so it probably exaggerates differences between layers. The slab's free faces can set its gap. The melt's height is fixed by an assumed volume for each oxide, which the added thickness mostly repeats.", "note": "This is one small glass. Its step scatters from glass to glass by 0.6 to 1.2 V, depending on the layer, so only the mean of many is a prediction. A state's shares are as the DFT code divides it among the atoms, and another division would give other shares.", "zero_of_the_shifts": "The blank only adds HfO₂ to HfO₂, which should shift nothing, yet its vacuum step lies 0.26 ± 0.05 V from that of the stack with no layer, for an unknown cause. So the zero of these shifts is unsure by about that much, and those from the blank were mostly more negative than the measured ones.", "threshold_shift_of_all_cells_V": {"mean": -1.138, "standard_error": 0.086, "cells": 128, "mean_from_the_stack_with_no_layer": -0.874}, "r2SCAN": {"vacuum_step_hafnia_less_silica_eV": 1.327, "slab_gap_eV": 1.237, "highest_filled_state_shares": {"Si": 0.0, "O": 0.94, "Hf": 0.05, "Ca": 0.0, "Na": 0.0}, "lowest_empty_state_shares": {"Si": 0.5, "O": 0.49, "Hf": 0.0, "Ca": 0.0, "Na": 0.0}, "threshold_shift_V": -3.419, "largest_force_left_eV_per_angstrom": 0.07, "dopants": {"Ca": {"effective_coordination_number": 4.7, "oxygen_bond_angstrom": 2.324, "share_of_its_oxygens_on_Si": 0.43, "share_of_its_oxygens_on_Hf": 0.78}, "Na": {"effective_coordination_number": 4.15, "oxygen_bond_angstrom": 2.325, "share_of_its_oxygens_on_Si": 0.6, "share_of_its_oxygens_on_Hf": 0.7}}, "Si_O_Si_bridges": 40, "oxygens_on_one_Si": 15, "O_O_bonds": 0}, "structure_from_the_learned_potentials": {"cell_angstrom": [10.5, 10.5, 29.0], "elements": "Si O Si Si Si O O O O Si O O Si O O O O O Si O O Si O O Si Si O Si O Si O O O O Si O O Si O Si O O O Si Si O Si Si Si O Si O O O Si O O O O O O O O Si O O O O O Si O O O Hf Hf Hf Hf Hf Hf O Hf O Hf O O O O O Hf Hf O O O O Hf O O O Hf O O O O O Hf O O O O Hf Hf Hf Hf O O O O O O O O Hf O Hf O O O Hf O O O O Hf O O O O Hf O Hf O O Hf O Ca Ca Ca Ca Ca O Ca Na O O Na O O O O", "tags": "111101100011101111100011001001100010010001111001001111000110010000110111121221211111212122211222211112121211212212112211112112211122112222221222111111111111111", "positions_angstrom": [[8.744, 9.013, 13.813], [8.849, 10.202, 12.684], [4.996, 8.756, 10.989], [2.459, 7.546, 9.777], [8.864, 7.868, 6.608], [9.935, 2.15, 12.266], [1.61, 6.788, 10.877], [5.533, 2.681, 6.945], [7.373, 4.471, 6.305], [2.384, 2.802, 9.161], [2.101, 9.886, 15.2], [9.261, 3.976, 10.563], [4.85, 4.965, 12.056], [10.433, 10.126, 8.836], [5.308, 10.254, 10.59], [9.064, 1.436, 10.016], [8.536, 7.55, 13.138], [3.25, 1.635, 9.906], [7.34, 7.27, 9.33], [9.747, 3.645, 5.656], [7.304, 3.575, 8.749], [9.928, 2.061, 6.036], [5.2, 8.505, 12.529], [10.006, 9.196, 14.855], [4.35, 5.27, 9.065], [6.373, 3.944, 7.456], [3.374, 8.693, 10.563], [0.784, 9.171, 7.824], [3.167, 4.187, 8.946], [1.954, 6.244, 12.435], [0.714, 5.341, 12.826], [6.188, 0.344, 5.926], [8.029, 0.079, 7.772], [1.421, 7.861, 8.51], [10.039, 2.554, 10.718], [2.064, 2.247, 7.698], [4.922, 0.519, 8.279], [5.596, 2.012, 12.347], [10.311, 8.581, 6.687], [8.949, 4.845, 6.438], [3.718, 6.763, 9.145], [2.378, 7.49, 13.36], [7.368, 9.101, 14.678], [8.506, 4.521, 9.285], [4.775, 1.059, 9.828], [1.906, 10.106, 7.141], [2.13, 1.106, 6.564], [8.689, 1.284, 13.034], [5.07, 1.144, 6.779], [5.334, 5.141, 7.797], [6.808, 2.197, 16.965], [7.612, 7.209, 17.411], [5.615, 2.15, 10.657], [7.864, 5.917, 9.888], [7.746, 10.481, 6.166], [3.649, 1.097, 5.981], [9.071, 6.394, 5.933], [5.174, 5.011, 10.425], [5.18, 3.543, 12.765], [9.815, 1.931, 7.666], [0.899, 1.515, 5.566], [4.5, 1.039, 13.008], [9.45, 4.824, 7.995], [9.256, 0.728, 8.604], [8.181, 7.773, 8.093], [7.981, 8.925, 5.726], [3.249, 5.206, 12.196], [7.2, 1.809, 12.658], [8.751, 1.072, 5.449], [0.693, 9.548, 15.955], [6.123, 7.963, 9.974], [1.013, 2.81, 10.079], [1.819, 6.616, 19.968], [7.056, 9.163, 23.122], [3.378, 5.45, 19.416], [8.806, 6.579, 22.023], [5.304, 1.327, 22.02], [3.572, 9.926, 19.425], [5.304, 6.576, 22.024], [5.143, 7.395, 15.692], [6.556, 4.353, 19.432], [9.469, 6.5, 19.852], [0.066, 0.269, 19.273], [9.032, 1.55, 14.542], [1.803, 10.458, 23.491], [5.436, 2.241, 16.134], [0.059, 5.17, 21.544], [1.962, 3.957, 19.571], [0.056, 9.165, 23.123], [1.804, 6.577, 22.027], [0.052, 10.419, 21.539], [1.634, 9.204, 19.361], [9.898, 4.732, 15.698], [3.553, 10.414, 21.536], [0.056, 3.913, 23.125], [7.056, 2.44, 21.733], [1.803, 2.764, 23.548], [5.132, 8.915, 18.671], [8.241, 5.327, 16.796], [2.55, 5.073, 15.276], [8.975, 1.225, 19.934], [8.806, 8.014, 23.55], [1.026, 2.499, 15.478], [5.304, 10.455, 23.493], [5.638, 7.179, 17.757], [0.056, 7.696, 21.732], [7.407, 5.828, 15.016], [7.895, 3.286, 16.377], [8.803, 10.456, 23.497], [1.289, 4.222, 16.498], [8.806, 1.328, 22.022], [3.556, 9.163, 23.121], [0.336, 7.646, 18.855], [1.805, 8.017, 23.551], [4.608, 3.799, 19.576], [3.298, 0.614, 17.895], [7.057, 10.413, 21.537], [3.554, 7.689, 21.735], [4.858, 1.052, 19.909], [6.208, 5.079, 17.568], [0.855, 8.192, 16.844], [3.292, 2.382, 19.041], [0.055, 2.447, 21.73], [9.66, 2.066, 16.337], [8.469, 4.476, 18.802], [7.056, 7.69, 21.734], [8.802, 5.205, 23.494], [6.437, 7.353, 14.136], [9.495, 9.156, 18.913], [0.508, 5.704, 17.877], [5.305, 2.763, 23.547], [3.551, 5.162, 21.541], [10.417, 4.599, 19.435], [5.363, 6.27, 19.8], [7.053, 5.164, 21.539], [3.554, 2.44, 21.733], [5.303, 5.205, 23.497], [3.554, 3.912, 23.124], [8.807, 2.764, 23.55], [1.802, 1.329, 22.019], [0.018, 2.998, 17.972], [5.305, 8.014, 23.547], [7.055, 3.911, 23.122], [1.805, 5.206, 23.504], [7.016, 0.268, 19.239], [4.649, 4.451, 16.002], [3.257, 1.384, 15.868], [3.215, 9.589, 13.193], [2.73, 7.259, 15.682], [3.705, 6.291, 17.641], [9.201, 5.398, 13.595], [1.655, 3.426, 13.426], [1.839, 1.233, 19.945], [0.125, 0.255, 16.974], [8.365, 9.226, 16.755], [6.59, 2.518, 18.558], [5.8, 6.006, 12.773], [7.81, 0.89, 17.044], [3.048, 3.28, 17.245]]}, "structure_after_r2SCAN": {"cell_angstrom": [10.5, 10.5, 29.0], "elements": "Si O Si Si Si O O O O Si O O Si O O O O O Si O O Si O O Si Si O Si O Si O O O O Si O O Si O Si O O O Si Si O Si Si Si O Si O O O Si O O O O O O O O Si O O O O O Si O O O Hf Hf Hf Hf Hf Hf O Hf O Hf O O O O O Hf Hf O O O O Hf O O O Hf O O O O O Hf O O O O Hf Hf Hf Hf O O O O O O O O Hf O Hf O O O Hf O O O O Hf O O O O Hf O Hf O O Hf O Ca Ca Ca Ca Ca O Ca Na O O Na O O O O", "tags": "111101100011101111100011001001100010010001111001001111000110010000110111121221211111212122211222211112121211212212112211112112211122112222221222111111111111111", "positions_angstrom": [[8.875, 9.062, 13.694], [8.907, 10.259, 12.556], [4.997, 8.786, 10.962], [2.476, 7.576, 9.767], [8.864, 7.868, 6.608], [9.961, 2.182, 12.245], [1.625, 6.858, 10.877], [5.533, 2.681, 6.945], [7.373, 4.471, 6.305], [2.384, 2.802, 9.161], [2.221, 9.98, 15.121], [9.278, 3.996, 10.545], [4.987, 5.07, 12.017], [10.433, 10.126, 8.836], [5.341, 10.289, 10.602], [9.06, 1.458, 10.0], [8.686, 7.616, 12.989], [3.251, 1.634, 9.898], [7.349, 7.297, 9.348], [9.747, 3.645, 5.656], [7.304, 3.575, 8.749], [9.928, 2.061, 6.036], [5.176, 8.498, 12.493], [10.154, 9.275, 14.699], [4.35, 5.27, 9.065], [6.373, 3.944, 7.456], [3.395, 8.757, 10.477], [0.784, 9.171, 7.824], [3.167, 4.187, 8.946], [2.03, 6.325, 12.427], [0.848, 5.329, 12.761], [6.188, 0.344, 5.926], [8.029, 0.079, 7.772], [1.421, 7.861, 8.51], [10.044, 2.572, 10.71], [2.064, 2.247, 7.698], [4.922, 0.519, 8.279], [5.631, 2.092, 12.314], [10.311, 8.581, 6.687], [8.949, 4.845, 6.438], [3.718, 6.763, 9.145], [2.371, 7.6, 13.333], [7.508, 9.145, 14.573], [8.497, 4.53, 9.285], [4.784, 1.074, 9.834], [1.906, 10.106, 7.141], [2.13, 1.106, 6.564], [8.71, 1.315, 12.996], [5.07, 1.144, 6.779], [5.334, 5.141, 7.797], [6.953, 2.298, 16.872], [7.761, 7.323, 17.3], [5.621, 2.199, 10.612], [7.857, 5.926, 9.864], [7.746, 10.481, 6.166], [3.649, 1.097, 5.981], [9.071, 6.394, 5.933], [5.232, 5.012, 10.375], [5.211, 3.623, 12.718], [9.815, 1.931, 7.666], [0.899, 1.515, 5.566], [4.518, 1.129, 12.954], [9.45, 4.824, 7.995], [9.256, 0.728, 8.604], [8.181, 7.773, 8.093], [7.981, 8.925, 5.726], [3.414, 5.426, 12.163], [7.235, 1.869, 12.59], [8.751, 1.072, 5.449], [0.803, 9.629, 15.844], [6.108, 7.991, 9.932], [1.01, 2.816, 10.051], [1.896, 6.676, 19.833], [7.179, 9.264, 23.007], [3.511, 5.569, 19.33], [8.929, 6.68, 21.908], [5.426, 1.429, 21.905], [3.685, 10.023, 19.329], [5.427, 6.678, 21.909], [5.261, 7.457, 15.593], [6.687, 4.44, 19.353], [9.572, 6.602, 19.745], [0.183, 0.366, 19.201], [9.054, 1.53, 14.5], [1.926, 10.559, 23.376], [5.6, 2.337, 16.01], [0.182, 5.272, 21.428], [2.096, 4.079, 19.352], [0.178, 9.267, 23.007], [1.927, 6.679, 21.912], [0.174, 10.521, 21.423], [1.75, 9.293, 19.25], [10.028, 4.812, 15.567], [3.675, 10.516, 21.421], [0.178, 4.015, 23.009], [7.178, 2.542, 21.617], [1.925, 2.865, 23.433], [5.236, 8.99, 18.582], [8.431, 5.426, 16.754], [2.671, 5.153, 15.184], [9.096, 1.338, 19.821], [8.929, 8.116, 23.434], [1.114, 2.596, 15.349], [5.427, 10.557, 23.378], [5.793, 7.266, 17.681], [0.178, 7.797, 21.617], [7.557, 5.915, 14.947], [8.043, 3.389, 16.295], [8.925, 10.558, 23.382], [1.407, 4.296, 16.421], [8.929, 1.429, 21.907], [3.678, 9.265, 23.006], [0.428, 7.753, 18.747], [1.927, 8.119, 23.436], [4.726, 3.913, 19.406], [3.431, 0.689, 17.775], [7.179, 10.515, 21.422], [3.677, 7.791, 21.62], [4.969, 1.156, 19.781], [6.381, 5.197, 17.481], [0.966, 8.273, 16.722], [3.425, 2.467, 18.904], [0.177, 2.549, 21.614], [9.785, 2.146, 16.244], [8.598, 4.547, 18.724], [7.178, 7.792, 21.618], [8.924, 5.307, 23.379], [6.569, 7.398, 14.087], [9.608, 9.268, 18.81], [0.502, 5.81, 17.731], [5.428, 2.865, 23.432], [3.674, 5.264, 21.426], [10.539, 4.718, 19.352], [5.508, 6.376, 19.686], [7.175, 5.266, 21.424], [3.676, 2.542, 21.618], [5.425, 5.306, 23.381], [3.676, 4.013, 23.009], [8.929, 2.866, 23.435], [1.925, 1.431, 21.904], [0.142, 3.087, 17.854], [5.428, 8.116, 23.432], [7.178, 4.013, 23.007], [1.927, 5.308, 23.388], [7.139, 0.369, 19.138], [4.774, 4.537, 15.976], [3.435, 1.447, 15.757], [3.222, 9.671, 13.145], [2.859, 7.332, 15.63], [3.849, 6.364, 17.536], [9.318, 5.457, 13.531], [1.912, 3.541, 13.424], [1.975, 1.335, 19.819], [0.22, 0.326, 16.838], [8.502, 9.346, 16.661], [6.713, 2.62, 18.456], [6.058, 6.056, 12.624], [7.932, 0.983, 16.962], [3.173, 3.31, 17.074]]}, "run_times": ["melt and quench of 2 cells with the learned potential PET-MAD, 64 runs (159 atoms): 2,047 to 5,089 s each on 4 vCPUs (AMD EPYC, Intel Xeon).", "r²SCAN relaxation, 128 runs (159 atoms): 94 to 1,174 s each on 16 vCPUs (AMD EPYC, Intel Xeon).", "HSE06 single point, 4 runs (159 atoms): 416 to 817 s each on 16 vCPUs (AMD EPYC, Intel Xeon)."]}